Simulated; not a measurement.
{"formula": "Cu2GaAl", "space_group": "Pmmn", "property": "Bader charges", "method": {"name": "r²SCAN, with Bader's analysis of the density", "program": "our DFT code", "known_error": "In our tests on over 100 crystals, our DFT code's and VASP's mean charges of an element differed by 0.01 e in the median, and by about 0.3 e at most, in perchlorates, where our DFT code's match a calculation with all the electrons."}, "notes": ["A Bader charge is not an oxidation state: in a salt it's usually smaller, and in an alloy it also counts how the atoms share the space.", "Our own script averages the atoms' charges, and gives any maximum of the density on a bond between two like atoms of a non-metal or metalloid to those atoms.", "Electrons between the atoms, as in an electride, count as an atom's unless the density has a maximum there."], "structure": {"origin_choice": 2, "cell": {"a": 4.378, "b": 5.309, "c": 4.506}, "sites": [["Cu", "4e", 0.25, 0.501, 0.1725], ["Ga", "2a", 0.25, 0.25, 0.6861], ["Al", "2b", 0.25, 0.75, 0.6802]], "relaxed_in": "r²SCAN", "starting_structure": "a calculated one from the Open Quantum Materials Database"}, "values": {"mean_charges_e": {"Cu": -0.52, "Ga": -0.37, "Al": 1.42}, "mean_basin_volumes_Å3": {"Cu": 14.1, "Ga": 15.7, "Al": 8.4}}, "ground_state": {"method": "r²SCAN", "program": "our DFT code", "energy_above_hull_meV_per_atom": 70, "magnetic_order": "none"}, "run_times": {"this_property": ["Our DFT code, r²SCAN single point with Bader charges (8 atoms, 864 k-points): 35 s on 4 vCPUs (AMD EPYC)."]}}